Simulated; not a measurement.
{"formula": "Sn6As2Te3S", "space_group": "C2/m", "property": "plasma frequency and Fermi velocity", "method": {"name": "r²SCAN+rVV10", "program": "The DFT code and BoltzTraP2 26.3.1", "known_error": "In our tests on 28 metals, its plasma frequencies missed the measured ones by 13% in the median and were mostly too high, most of all in the magnets Fe and FeSn, at 1.7 and 2.6 times the measured."}, "notes": ["BoltzTraP2 interpolated the bands from 3692 irreducible k-points. The sums over the Fermi surface are at 300 K, without spin–orbit coupling. The plasma frequency is Drude's, unscreened. All electrons are taken to have one mean free path λ, which isn't calculated. Correlations that make electrons heavier are left out."], "structure": {"cell": {"a": 18.697, "b": 4.213, "c": 8.554, "beta": 103.74}, "sites": [["Sn", "4i", 0.1632, 0, 0.5999], ["Sn", "4i", 0.1731, 0, 0.0662], ["Sn", "4i", 0.4931, 0, 0.2642], ["As", "4i", 0.3342, 0, 0.1663], ["Te", "2a", 0, 0, 0], ["Te", "4i", 0.3323, 0, 0.6659], ["S", "2c", 0, 0, 0.5]], "relaxed_in": "r²SCAN+rVV10", "starting_structure": "a calculated one from the Alexandria database"}, "values": {"plasma_frequency_eV": 4.11, "rms_fermi_velocity_1e5_m_per_s": 6.37, "resistivity_times_mean_free_path_1e-16_ohm_m2": 20.2, "lowest_plasma_frequency_eV": 3.69, "highest_plasma_frequency_eV": 4.34, "resistivity_times_mean_free_path_along_best_axis_1e-16_ohm_m2": 18.1, "resistivity_times_mean_free_path_along_worst_axis_1e-16_ohm_m2": 24.6}, "ground_state": {"method": "r²SCAN+rVV10", "program": "dft", "energy_above_hull_meV_per_atom": 55, "magnetic_order": "none"}, "notes_on_the_results": {"notes": ["The plasma frequency is 4.34 eV along b, 4.26 along c and 3.69 normal to the bc plane, with a root mean square of 4.11. On their own k-mesh, these sums have 0.43 states per eV and atom at the Fermi level.", "The resistivity times λ is 18.1 × 10⁻¹⁶ Ω m² along b, 18.9 along c and 24.6 normal to the bc plane, with a harmonic mean of 20.2."]}, "run_times": {"this_property": ["r²SCAN+rVV10 single point with band energies, 10 runs (12 atoms, 160 k-points): from 12 s (bands at 69 k-points) to 67 s (bands at 1,846 k-points) on 16 vCPUs, summing to 5.9 min.", "BoltzTraP2, band interpolation and Boltzmann transport, 4 runs (12 atoms, 5 bands): from 4 s (69 irreducible k-points) to 12 s (1,411 irreducible k-points) on 4 vCPUs (AMD EPYC), summing to 27 s.", "BoltzTraP2, band interpolation and Boltzmann transport (12 atoms, 5 bands, 3,692 irreducible k-points): 27 s on 32 vCPUs (AMD EPYC).", "Together these used 1.9 vCPU-hours."]}}